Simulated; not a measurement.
{"formula": "V2RhPtH", "space_group": "P4/mmm", "property": "Bader charges", "method": {"name": "r²SCAN, with Bader's analysis of the density", "program": "our DFT code", "known_error": "In our tests on over 100 crystals, our DFT code's and VASP's mean charges of an element differed by 0.01 e in the median, and by about 0.3 e at most, in perchlorates, where our DFT code's match a calculation with all the electrons."}, "notes": ["A Bader charge is not an oxidation state: in a salt it's usually smaller, and in an alloy it also counts how the atoms share the space.", "Our own script averages the atoms' charges, and gives any maximum of the density on a bond between two like atoms of a non-metal or metalloid to those atoms.", "Electrons between the atoms, as in an electride, count as an atom's unless the density has a maximum there.", "The values leave out spin–orbit coupling."], "caution": "The crystal's structure or ground state is in some doubt; see the notes after the results.", "values": {"mean_charges_e": {"V": 1.14, "Rh": -0.51, "Pt": -1.34, "H": -0.44}, "mean_basin_volumes_Å3": {"V": 9.5, "Rh": 15.2, "Pt": 19.6, "H": 3.3}}, "structure": {"cell": {"a": 3.869, "c": 3.821}, "sites": [["V", "2e", 0, 0.5, 0.5], ["Rh", "1a", 0, 0, 0], ["Pt", "1c", 0.5, 0.5, 0], ["H", "1b", 0, 0, 0.5]], "relaxed_in": "r²SCAN", "starting_structure": "a calculated one from the Open Quantum Materials Database"}, "ground_state": {"method": "r²SCAN", "program": "our DFT code", "energy_above_hull_meV_per_atom": 12, "magnetic_order": "antiferromagnetic"}, "notes_on_the_results": {"notes": ["The remaining notes are on the crystal's structure and ground state.", "Only some starts reach its moments, and DFT often gives such a metal moments that the real one lacks, so this one's may not be real."]}, "run_times": {"this_property": ["Our DFT code, r²SCAN single point with Bader charges (5 atoms, 1,458 k-points, spin-polarised): 94 s on 4 vCPUs (Intel Xeon)."]}}